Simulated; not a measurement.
{"formula": "Ti3S4", "space_group": "P6_3/m", "property": "phonon-limited electrical resistivity", "method": {"name": "Harmonic phonons and their coupling to the electrons by linear response in r²SCAN, without spin–orbit coupling, and then the Boltzmann equation, whose result our own script scales to the converged plasma energy", "program": "dft", "known_error": "In our tests it gave 0.35 to 1.6 times the measured resistivities of 37 compounds, and typically 0.85 times."}, "notes": ["The mesh of phonons stands for a supercell 14 Å wide. The electrons' smearing of 0.4 eV, with which the phonons were calculated, can hide a weak charge-density wave. For the sums over the Fermi surface, the phonons and their coupling were interpolated onto a much denser mesh.", "The resistivity that is given without an axis is the inverse of the conductivity's mean over directions, the mean free path is a mean too, and the plasma energy a root mean square.", "In our tests on 20 superconductors, λ in r²SCAN was typically 1.5 times the value inferred from experiment."], "caution": "Some of these results are doubtful; see the notes after them.", "values": {"resistivity_300K_microohm_cm": 70, "resistivity_by_axis_300K_microohm_cm": {"a": 59, "c": 110}, "resistivity_rise_300K_percent_per_K": 0.4, "resistivity_77K_microohm_cm": 6.8, "resistivity_of_8nm_wire_along_best_of_three_axes_300K_microohm_cm": 94, "current_weighted_mean_free_path_300K_nm": 7.0, "drude_lifetime_300K_fs": 21, "electronic_thermal_conductivity_by_wiedemann_franz_300K_W_per_m_K": 10, "plasma_energy_eV": 1.8, "plasma_energy_by_axis_eV": {"a": 1.9, "c": 1.6}, "root_mean_square_fermi_speed_1e6_m_per_s": 0.3, "states_of_both_spins_at_fermi_level_per_eV_per_atom": 0.27, "electron_phonon_coupling_lambda": 0.22, "transport_electron_phonon_coupling": 0.24, "phonon_energy_below_which_half_of_the_transport_coupling_lies_meV": 24, "phonon_energy_below_which_half_of_the_resistivity_at_77K_lies_meV": 21}, "structure": {"cell": {"a": 9.475, "c": 3.412}, "sites": [["Ti", "6h", 0.4867, 0.1337, 0.25], ["S", "2c", "1/3", "2/3", 0.25], ["S", "6h", 0.3578, 0.3091, 0.25]], "relaxed_in": "r²SCAN", "starting_structure": "a guess, made by putting other elements into another crystal's structure, and relaxing or resizing it with learned potentials"}, "ground_state": {"method": "r²SCAN", "program": "dft", "energy_above_hull_meV_per_atom": 0, "magnetic_order": "none"}, "notes_on_the_results": {"notes": ["The ground state is a semimetal, whose bands overlap by under 0.5 eV, so the values depend strongly on where the functional puts the bands' edges. Two such crystals that we compared with measurements got only about a third of their measured resistivities.", "In μΩ cm, the resistivity is 1207 times the transport coupling, λ_tr, over the square of the plasma energy in eV, times 0.90 for how fully 300 K excites the phonons, and times 0.92 for the rest: the current favours the states that scatter least, and the bands change within kT of the Fermi level. The rise with temperature and the value at 77 K are by Ziman's formula, which at 77 K lay 10 to 80% above the full Boltzmann equation in our tests.", "The wire is a square one along a, the best of three directions at right angles, whose walls scatter every electron diffusely. Wires in other directions may differ: in our two tests on cubic metals, they gave up to 7% more in NiAl, and about twice as much in ReO₃.", "The mean free path isn't scaled to the converged plasma energy, and its convergence with the mesh for the Fermi surface wasn't checked. With an eighth of the points on the mesh for the Fermi surface, the resistivity comes out 22% lower, and changes by up to 38% along single directions, and the wire's differs by 1%. That is usually mostly the coarser mesh's own error, and no error bar. The full mesh's density of states is within 3% of the converged one. The phonons' own mesh wasn't refined.", "The remaining notes are on the crystal's structure and ground state.", "Only estimates put some other structures of this formula higher, so one may still be lower. They rest partly on a stored DFT result in the DFT code's r²SCAN+rVV10, shifted by a fit to the scale of the DFT code's r²SCAN, and partly on a structure that a learned potential relaxed, and DFT didn't."]}, "run_times": {"this_property": ["r²SCAN single point (14 atoms, 63 k-points): 7 s on 4 vCPUs (Intel Xeon 6975P-C).", "r²SCAN single point (14 atoms, 405 k-points): 6 s on 16 vCPUs (AMD EPYC).", "r²SCAN relaxation (14 atoms, 176 k-points, 2 steps): 12 s on 4 vCPUs (Intel Xeon 6975P-C).", "r²SCAN DFPT electron–phonon coupling with its ground state, Boltzmann resistivity and Eliashberg equations (14 atoms, 128 k-points, 16-point q-mesh, 3,456-point fine k- and q-mesh): 14 h on 60 vCPUs (Intel Xeon).", "Together these used 862 vCPU-hours."]}}